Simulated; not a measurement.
{"material": "CuAu(101) on MoN(10−11) (δ-MoN structure)", "family": "metal films on conducting carbides and nitrides", "design": {"metal": "CuAu(101)", "substrate": "MoN(10-11)"}, "interface": "CuAu(101) on MoN(10−11) (δ-MoN structure)", "metal_structure": "L1₀", "model": "A clean film on a clean face, at 0 K. It is strained to a common cell with at least six of its atoms to a layer, and never to a smaller one or a multiple of that, even where the two lattices match, so it usually meets the face at many different sites. The work of adhesion is the work to part them, or twice the metal's surface energy if that is less. The contact angle follows from it by the Young–Dupré equation.", "method": "r²SCAN+rVV10 with PAW at 450 eV, in the DFT code. The learned potential PET-MAD searched for the face's reconstruction and the film's placing, and DFT relaxed the lowest that it found, with the ceramic's lower half held and the film's outer layers rigid. There is no dipole correction. Each material's crystal and surface energy, and an insulator's band edges, were calculated once beforehand, and aren't among this design's timed runs.", "check_against_measurements": {"summary": "The work of adhesion was compared with published wetting, mostly read at second hand (Samsonov 1980, Xiao 1996, Nicholas 1998, Frage 2002, and others). Nearly all is of liquid drops, whose works were divided by 0.78, the median ratio of the liquids' measured tensions to the calculated surface energies. Only six pairs on these crystals were scored, too few for a verdict. Changes between Ag, Cu, Co and Ni on TiN were 0.89 J/m² off, against 1.68 for predicting none. The one change of substrate was 2.7 J/m² off, against a single doubtful angle for Co on ZrN, so the least change is supported only for a change of metal. On TiN and TiC, Ag, Cu, Co and Sn came out 0.5 to 1.2 J/m² too high. Pairs that reacted in the laboratory or were disputed were left out, though some are allowed here, such as Co on TiC. The angle was not scored, and the height is unchecked. Those six are all on the rock salt structure. Two that were found later, Cu on Mo₂C and Ag on Ti₂SnC, were missed by 0.1 and 0.2 J/m². The second was calculated to wet fully, so its value is just twice silver's surface energy. The other structures are unchecked, as are films of Sb, Bi and compounds.", "properties": {"work of adhesion": {"bar": "missed, with an error in a change of 1.30 J/m² where at most 0.45 was allowed, on 4 independent changes where 8 were needed", "least_change_taken_as_resolved": "1.5 J/m²"}}}, "known_limit": "The work to part is the strained film's, while the metal's surface energy is the unstrained one. The contact angle, the cap on the work of adhesion and any interface energy therefore mix the two, and may be biased where the strain changes the film's area by over 5%, as it does in this cell. The size of that bias wasn't calculated.", "warnings": ["The film is perfectly ordered, and none of its elements is let gather at a face. Its contact angle is only formal."], "caution": "Some of these results are doubtful; see the notes after them.", "work_of_adhesion_J_per_m2": 2.72, "work_to_part_J_per_m2": 2.72, "work_to_part_before_sides_relax_J_per_m2": 3.04, "work_to_part_by_PET_MAD_J_per_m2": 2.05, "contact_angle_degrees": 21, "metal_surface_energy_J_per_m2": 1.41, "ceramic_surface_energy_mean_of_both_faces_J_per_m2": 2.66, "first_layer_above_highest_ceramic_atom_angstrom": 1.9, "first_layer_to_nearest_ceramic_atom": {"Au–N": {"least_angstrom": 2.2, "mean_angstrom": 2.73}, "Au–Mo": {"least_angstrom": 2.7, "mean_angstrom": 2.92}, "Cu–N": {"least_angstrom": 1.92, "mean_angstrom": 2.43}, "Cu–Mo": {"least_angstrom": 2.66, "mean_angstrom": 2.85}}, "in_the_top_angstrom_of_a_cell_of_the_bare_face": "4 N and 4 Mo", "area_angstrom2": 128.8, "film_principal_strains": [0.0698, 0.0364], "angle_as_laid_between_film_shortest_in_plane_bond_and_face_shortest_repeat_degrees": 0.0, "k_mesh": [5, 1, 1], "crystals": ["MoN is indexed in P63mc, with a = 5.723 Å, c = 5.630 Å, as DFT relaxed it. It started from the Crystallography Open Database's entry 1532798, which PET-MAD relaxed first.", "CuAu is indexed in P4/mmm, with a = 2.845 Å, c = 3.533 Å, as DFT relaxed it. It started from the Crystallography Open Database's entry 9004223, which PET-MAD relaxed first."], "structure_relaxed_by_PET_MAD": {"cell_angstrom": [[-2.04, 5.347, 0.0], [-22.045, -5.347, 0.0], [0.0, 0.0, 29.423]], "elements": ["N", "N", "N", "N", "N", "N", "Mo", "Mo", "Mo", "Mo", "Mo", "Mo", "Mo", "Mo", "Mo", "Mo", "Mo", "Mo", "N", "N", "N", "N", "N", "N", "N", "N", "N", "N", "N", "N", "Mo", "Mo", "Mo", "Mo", "Mo", "Mo", "Mo", "Mo", "Mo", "Mo", "Mo", "Mo", "N", "N", "N", "N", "N", "N", "N", "N", "N", "N", "N", "N", "Mo", "Mo", "Mo", "Mo", "Mo", "Mo", "Mo", "Mo", "Mo", "Mo", "Mo", "Mo", "N", "N", "N", "N", "N", "N", "N", "N", "N", "N", "N", "N", "Mo", "Mo", "Mo", "Mo", "Mo", "Mo", "Mo", "Mo", "Mo", "Mo", "Mo", "Mo", "N", "N", "N", "N", "N", "N", "N", "N", "N", "N", "N", "N", "Mo", "Mo", "Mo", "Mo", "Mo", "Mo", "Mo", "Mo", "Mo", "Mo", "Mo", "Mo", "N", "N", "N", "N", "N", "N", "N", "N", "N", "N", "N", "N", "Mo", "Mo", "Mo", "Mo", "Mo", "Mo", "Mo", "Mo", "Mo", "Mo", "Mo", "Mo", "N", "N", "N", "N", "N", "N", "Cu", "Cu", "Cu", "Cu", "Cu", "Cu", "Cu", "Cu", "Cu", "Au", "Au", "Au", "Au", "Au", "Au", "Au", "Au", "Au", "Cu", "Cu", "Cu", "Cu", "Cu", "Cu", "Cu", "Cu", "Cu", "Au", "Au", "Au", "Au", "Au", "Au", "Au", "Au", "Au", "Cu", "Cu", "Cu", "Cu", "Cu", "Cu", "Cu", "Cu", "Cu", "Au", "Au", "Au", "Au", "Au", "Au", "Au", "Au", "Au", "Cu", "Cu", "Cu", "Cu", "Cu", "Cu", "Cu", "Cu", "Cu", "Au", "Au", "Au", "Au", "Au", "Au", "Au", "Au", "Au"], "positions_angstrom": [[-5.031, 4.206, 5.5], [-11.019, -1.142, 5.5], [-19.047, -1.142, 5.5], [-4.025, 1.526, 5.52], [-12.053, 1.526, 5.52], [-18.041, -3.822, 5.52], [-1.941, 2.321, 5.948], [-9.969, 2.321, 5.948], [-15.957, -3.026, 5.948], [-4.831, -0.323, 5.96], [-12.859, -0.323, 5.96], [-20.888, -0.323, 5.96], [-5.856, 2.369, 5.959], [-13.884, 2.369, 5.959], [-19.873, -2.978, 5.959], [-2.977, 4.99, 5.964], [-8.965, -0.358, 5.964], [-16.994, -0.358, 5.964], [-6.966, 0.403, 6.04], [-14.994, 0.403, 6.04], [-20.982, -4.945, 6.04], [-7.997, 3.076, 6.036], [-13.986, -2.271, 6.036], [-22.014, -2.271, 6.036], [-1.997, 0.79, 7.403], [-10.025, 0.79, 7.403], [-18.054, 0.79, 7.403], [-3.0, 3.429, 7.4], [-8.989, -1.918, 7.4], [-17.017, -1.918, 7.4], [-5.073, 4.184, 7.582], [-11.061, -1.164, 7.582], [-19.089, -1.164, 7.582], [-7.022, -1.127, 7.509], [-15.05, -1.127, 7.509], [-23.078, -1.127, 7.509], [-8.029, 1.51, 7.502], [-16.058, 1.51, 7.502], [-22.046, -3.837, 7.502], [-4.049, 1.525, 7.6], [-12.077, 1.525, 7.6], [-18.065, -3.823, 7.6], [-6.006, 2.297, 8.037], [-14.035, 2.297, 8.037], [-20.023, -3.05, 8.037], [-4.983, -0.368, 8.037], [-13.012, -0.368, 8.037], [-21.04, -0.368, 8.037], [-8.805, 2.761, 9.15], [-14.794, -2.587, 9.15], [-22.822, -2.587, 9.15], [-7.881, 0.061, 9.165], [-15.91, 0.061, 9.165], [-21.898, -5.287, 9.165], [-5.819, 0.828, 9.644], [-13.848, 0.828, 9.644], [-19.836, -4.519, 9.644], [-2.784, 3.406, 9.602], [-8.772, -1.941, 9.602], [-16.8, -1.941, 9.602], [-1.848, 0.952, 9.602], [-9.876, 0.952, 9.602], [-17.904, 0.952, 9.602], [-6.798, 3.532, 9.653], [-12.786, -1.815, 9.653], [-20.815, -1.815, 9.653], [-4.776, 4.304, 9.768], [-10.764, -1.044, 9.768], [-18.793, -1.044, 9.768], [-3.882, 1.582, 9.885], [-11.91, 1.582, 9.885], [-17.898, -3.766, 9.885], [-5.909, -0.727, 11.138], [-13.926, -0.734, 11.153], [-21.968, -0.732, 11.127], [-6.912, 1.965, 11.116], [-14.941, 1.954, 11.13], [-20.924, -3.385, 11.128], [-8.97, 2.688, 11.315], [-14.953, -2.66, 11.314], [-22.973, -2.679, 11.31], [-4.931, 2.785, 11.298], [-10.916, -2.568, 11.308], [-18.946, -2.57, 11.304], [-3.872, -0.012, 11.297], [-11.9, -0.017, 11.313], [-19.926, -0.019, 11.296], [-7.981, 0.053, 11.296], [-15.992, 0.02, 11.293], [-22.0, -5.278, 11.29], [-1.919, 0.805, 11.797], [-9.945, 0.808, 11.788], [-17.958, 0.793, 11.773], [-2.904, 3.493, 11.768], [-8.901, -1.856, 11.8], [-16.926, -1.878, 11.794], [-4.697, 1.282, 12.885], [-12.712, 1.257, 12.916], [-18.708, -4.09, 12.886], [-5.756, 3.938, 12.939], [-11.737, -1.418, 12.969], [-19.776, -1.415, 12.944], [-3.722, 4.675, 13.466], [-9.731, -0.597, 13.489], [-17.744, -0.649, 13.466], [-6.686, 2.01, 13.307], [-14.712, 1.975, 13.323], [-20.704, -3.358, 13.327], [-5.718, -0.581, 13.319], [-13.719, -0.608, 13.367], [-21.774, -0.599, 13.303], [-2.714, 2.076, 13.456], [-10.718, 2.002, 13.485], [-16.706, -3.355, 13.468], [-8.742, 2.808, 13.538], [-14.714, -2.584, 13.536], [-22.749, -2.556, 13.52], [-7.75, 0.136, 13.541], [-15.76, 0.084, 13.542], [-21.767, -5.238, 13.543], [-3.822, 3.148, 14.948], [-9.746, -2.18, 14.865], [-17.804, -2.219, 14.816], [-2.741, 0.502, 14.837], [-10.81, 0.485, 15.012], [-18.818, 0.446, 14.95], [-4.855, 1.169, 15.034], [-12.916, 1.26, 15.074], [-18.874, -4.214, 15.041], [-0.763, 1.254, 15.041], [-8.778, 1.279, 15.066], [-16.829, 1.218, 15.053], [-1.789, 3.91, 15.05], [-7.765, -1.423, 15.048], [-15.798, -1.477, 15.045], [-5.944, 3.967, 15.046], [-11.854, -1.56, 15.07], [-19.964, -1.421, 15.043], [-5.787, -0.646, 15.418], [-13.702, -0.661, 15.461], [-21.851, -0.686, 15.368], [-6.74, 2.045, 15.356], [-14.841, 1.991, 15.384], [-20.751, -3.325, 15.41], [-17.521, 2.343, 17.396], [-37.92, -0.915, 17.366], [-21.046, 5.59, 17.126], [-24.436, -0.092, 17.364], [-22.818, 2.163, 17.349], [-27.963, 3.168, 17.033], [-31.293, -2.639, 17.39], [-29.707, -0.455, 17.354], [-34.927, 0.609, 17.149], [-20.189, 2.627, 17.436], [-18.532, 4.954, 17.441], [-21.571, -0.422, 17.634], [-27.166, 0.202, 17.47], [-25.469, 2.533, 17.48], [-28.463, -2.919, 17.571], [-34.161, -2.169, 17.433], [-32.352, 0.067, 17.487], [-36.625, -3.57, 17.611], [-18.973, 3.271, 19.627], [-39.212, 0.179, 19.621], [-20.685, 0.99, 19.542], [-26.193, 1.25, 19.644], [-24.567, 3.682, 19.67], [-28.036, -1.208, 19.507], [-33.77, -0.498, 19.592], [-31.939, 1.834, 19.613], [-35.416, -2.737, 19.66], [-17.949, 0.554, 19.565], [-38.206, -2.437, 19.574], [-21.79, 3.536, 19.509], [-25.231, -1.469, 19.51], [-23.443, 0.984, 19.564], [-28.884, 1.42, 19.547], [-32.59, -3.271, 19.55], [-30.784, -0.907, 19.617], [-36.406, -0.14, 19.385], [-16.57, 1.265, 21.706], [-36.846, -1.706, 21.706], [-20.38, 4.236, 21.706], [-23.919, -0.517, 21.706], [-22.149, 1.86, 21.706], [-27.728, 2.454, 21.706], [-31.267, -2.3, 21.706], [-29.497, 0.077, 21.706], [-35.076, 0.671, 21.706], [-19.36, 1.562, 21.707], [-17.59, 3.939, 21.707], [-23.169, 4.533, 21.707], [-26.708, -0.22, 21.707], [-24.939, 2.156, 21.707], [-30.518, 2.751, 21.707], [-34.056, -2.003, 21.707], [-32.287, 0.374, 21.707], [-37.866, 0.968, 21.707], [-18.069, 2.434, 23.922], [-38.344, -0.537, 23.922], [-19.838, 0.058, 23.922], [-25.417, 0.652, 23.922], [-23.648, 3.028, 23.922], [-27.187, -1.725, 23.922], [-32.766, -1.131, 23.922], [-30.996, 1.246, 23.922], [-34.535, -3.508, 23.922], [-19.089, 5.108, 23.923], [-37.324, -3.21, 23.923], [-20.859, 2.731, 23.923], [-26.438, 3.325, 23.923], [-22.628, 0.354, 23.923], [-28.207, 0.949, 23.923], [-33.786, 1.543, 23.923], [-29.976, -1.428, 23.923], [-35.555, -0.834, 23.923]]}, "structure_relaxed_by_DFT": {"cell_angstrom": [[-2.04, 5.347, 0.0], [-22.045, -5.347, 0.0], [0.0, 0.0, 29.423]], "elements": ["N", "N", "N", "N", "N", "N", "Mo", "Mo", "Mo", "Mo", "Mo", "Mo", "Mo", "Mo", "Mo", "Mo", "Mo", "Mo", "N", "N", "N", "N", "N", "N", "N", "N", "N", "N", "N", "N", "Mo", "Mo", "Mo", "Mo", "Mo", "Mo", "Mo", "Mo", "Mo", "Mo", "Mo", "Mo", "N", "N", "N", "N", "N", "N", "N", "N", "N", "N", "N", "N", "Mo", "Mo", "Mo", "Mo", "Mo", "Mo", "Mo", "Mo", "Mo", "Mo", "Mo", "Mo", "N", "N", "N", "N", "N", "N", "N", "N", "N", "N", "N", "N", "Mo", "Mo", "Mo", "Mo", "Mo", "Mo", "Mo", "Mo", "Mo", "Mo", "Mo", "Mo", "N", "N", "N", "N", "N", "N", "N", "N", "N", "N", "N", "N", "Mo", "Mo", "Mo", "Mo", "Mo", "Mo", "Mo", "Mo", "Mo", "Mo", "Mo", "Mo", "N", "N", "N", "N", "N", "N", "N", "N", "N", "N", "N", "N", "Mo", "Mo", "Mo", "Mo", "Mo", "Mo", "Mo", "Mo", "Mo", "Mo", "Mo", "Mo", "N", "N", "N", "N", "N", "N", "Cu", "Cu", "Cu", "Cu", "Cu", "Cu", "Cu", "Cu", "Cu", "Au", "Au", "Au", "Au", "Au", "Au", "Au", "Au", "Au", "Cu", "Cu", "Cu", "Cu", "Cu", "Cu", "Cu", "Cu", "Cu", "Au", "Au", "Au", "Au", "Au", "Au", "Au", "Au", "Au", "Cu", "Cu", "Cu", "Cu", "Cu", "Cu", "Cu", "Cu", "Cu", "Au", "Au", "Au", "Au", "Au", "Au", "Au", "Au", "Au", "Cu", "Cu", "Cu", "Cu", "Cu", "Cu", "Cu", "Cu", "Cu", "Au", "Au", "Au", "Au", "Au", "Au", "Au", "Au", "Au"], "positions_angstrom": [[-5.031, 4.206, 5.5], [-11.019, -1.142, 5.5], [-19.047, -1.142, 5.5], [-4.025, 1.526, 5.52], [-12.053, 1.526, 5.52], [-18.041, -3.822, 5.52], [-1.941, 2.321, 5.948], [-9.969, 2.321, 5.948], [-15.957, -3.026, 5.948], [-4.831, -0.323, 5.96], [-12.859, -0.323, 5.96], [-20.888, -0.323, 5.96], [-5.856, 2.369, 5.959], [-13.884, 2.369, 5.959], [-19.873, -2.978, 5.959], [-2.977, 4.99, 5.964], [-8.965, -0.358, 5.964], [-16.994, -0.358, 5.964], [-6.966, 0.403, 6.04], [-14.994, 0.403, 6.04], [-20.982, -4.945, 6.04], [-7.997, 3.076, 6.036], [-13.986, -2.271, 6.036], [-22.014, -2.271, 6.036], [-1.997, 0.79, 7.403], [-10.025, 0.79, 7.403], [-18.054, 0.79, 7.403], [-3.0, 3.429, 7.4], [-8.989, -1.918, 7.4], [-17.017, -1.918, 7.4], [-5.073, 4.184, 7.582], [-11.061, -1.164, 7.582], [-19.089, -1.164, 7.582], [-7.022, -1.127, 7.509], [-15.05, -1.127, 7.509], [-23.078, -1.127, 7.509], [-8.029, 1.51, 7.502], [-16.058, 1.51, 7.502], [-22.046, -3.837, 7.502], [-4.049, 1.525, 7.6], [-12.077, 1.525, 7.6], [-18.065, -3.823, 7.6], [-6.006, 2.297, 8.037], [-14.035, 2.297, 8.037], [-20.023, -3.05, 8.037], [-4.983, -0.368, 8.037], [-13.012, -0.368, 8.037], [-21.04, -0.368, 8.037], [-8.805, 2.761, 9.15], [-14.794, -2.587, 9.15], [-22.822, -2.587, 9.15], [-7.881, 0.061, 9.165], [-15.91, 0.061, 9.165], [-21.898, -5.287, 9.165], [-5.819, 0.828, 9.644], [-13.848, 0.828, 9.644], [-19.836, -4.519, 9.644], [-2.784, 3.406, 9.602], [-8.772, -1.941, 9.602], [-16.8, -1.941, 9.602], [-1.848, 0.952, 9.602], [-9.876, 0.952, 9.602], [-17.904, 0.952, 9.602], [-6.798, 3.532, 9.653], [-12.786, -1.815, 9.653], [-20.815, -1.815, 9.653], [-4.776, 4.304, 9.768], [-10.764, -1.044, 9.768], [-18.793, -1.044, 9.768], [-3.882, 1.582, 9.885], [-11.91, 1.582, 9.885], [-17.898, -3.766, 9.885], [-5.883, -0.719, 11.133], [-13.923, -0.736, 11.133], [-21.968, -0.737, 11.111], [-6.923, 1.964, 11.103], [-14.923, 1.963, 11.127], [-20.906, -3.376, 11.124], [-8.968, 2.76, 11.323], [-14.911, -2.694, 11.321], [-22.938, -2.699, 11.318], [-4.939, 2.788, 11.307], [-10.919, -2.562, 11.315], [-18.947, -2.559, 11.313], [-3.869, -0.015, 11.307], [-11.894, -0.026, 11.321], [-19.932, -0.024, 11.302], [-7.929, 0.006, 11.308], [-15.98, 0.069, 11.304], [-21.978, -5.257, 11.301], [-1.904, 0.811, 11.787], [-9.899, 0.83, 11.777], [-17.955, 0.793, 11.773], [-2.875, 3.492, 11.761], [-8.902, -1.86, 11.796], [-16.884, -1.868, 11.78], [-4.705, 1.282, 12.867], [-12.713, 1.253, 12.889], [-18.714, -4.086, 12.864], [-5.766, 3.939, 12.923], [-11.746, -1.427, 12.954], [-19.782, -1.425, 12.93], [-3.701, 4.699, 13.44], [-9.699, -0.596, 13.467], [-17.708, -0.651, 13.448], [-6.69, 2.003, 13.3], [-14.699, 1.945, 13.319], [-20.704, -3.379, 13.314], [-5.719, -0.567, 13.321], [-13.723, -0.596, 13.348], [-21.776, -0.58, 13.295], [-2.679, 2.064, 13.458], [-10.699, 2.032, 13.478], [-16.677, -3.332, 13.461], [-8.738, 2.827, 13.54], [-14.692, -2.59, 13.532], [-22.735, -2.559, 13.523], [-7.738, 0.13, 13.523], [-15.756, 0.093, 13.521], [-21.762, -5.235, 13.517], [-3.796, 3.158, 14.89], [-9.756, -2.175, 14.826], [-17.8, -2.217, 14.77], [-2.754, 0.486, 14.787], [-10.79, 0.489, 14.951], [-18.811, 0.444, 14.892], [-4.88, 1.215, 14.99], [-12.908, 1.233, 15.025], [-18.881, -4.195, 14.991], [-0.752, 1.256, 15.05], [-8.772, 1.292, 15.051], [-16.814, 1.23, 15.051], [-1.765, 3.912, 15.032], [-7.746, -1.417, 15.067], [-15.769, -1.473, 15.038], [-5.906, 3.916, 14.987], [-11.855, -1.519, 15.013], [-19.94, -1.457, 14.988], [-5.728, -0.624, 15.406], [-13.7, -0.648, 15.434], [-21.81, -0.681, 15.36], [-6.742, 2.041, 15.357], [-14.792, 2.011, 15.377], [-20.736, -3.336, 15.386], [-17.56, 2.352, 17.385], [-38.002, -0.971, 17.316], [-21.028, 5.632, 16.997], [-24.408, -0.107, 17.329], [-22.83, 2.124, 17.298], [-27.952, 3.16, 16.95], [-31.257, -2.623, 17.372], [-29.666, -0.431, 17.324], [-34.898, 0.645, 17.055], [-20.212, 2.616, 17.361], [-18.56, 4.942, 17.404], [-21.56, -0.413, 17.562], [-27.111, 0.208, 17.359], [-25.461, 2.553, 17.454], [-28.473, -2.917, 17.528], [-34.14, -2.122, 17.338], [-32.333, 0.088, 17.472], [-36.604, -3.602, 17.547], [-19.003, 3.277, 19.548], [-39.245, 0.183, 19.549], [-20.726, 0.997, 19.482], [-26.218, 1.263, 19.559], [-24.61, 3.747, 19.595], [-28.03, -1.172, 19.418], [-33.851, -0.46, 19.509], [-31.992, 1.865, 19.537], [-35.432, -2.674, 19.558], [-17.978, 0.561, 19.476], [-38.187, -2.45, 19.496], [-21.812, 3.549, 19.405], [-25.257, -1.459, 19.437], [-23.467, 0.999, 19.496], [-28.866, 1.408, 19.44], [-32.636, -3.249, 19.465], [-30.781, -0.908, 19.542], [-36.465, -0.092, 19.242], [-16.567, 1.262, 21.586], [-36.843, -1.708, 21.586], [-20.377, 4.233, 21.586], [-23.916, -0.52, 21.586], [-22.146, 1.857, 21.586], [-27.725, 2.451, 21.586], [-31.264, -2.302, 21.586], [-29.494, 0.074, 21.586], [-35.073, 0.668, 21.586], [-19.357, 1.56, 21.586], [-17.587, 3.936, 21.586], [-23.166, 4.53, 21.586], [-26.705, -0.223, 21.586], [-24.936, 2.154, 21.586], [-30.514, 2.748, 21.586], [-34.053, -2.005, 21.586], [-32.284, 0.371, 21.586], [-37.863, 0.965, 21.586], [-18.066, 2.431, 23.802], [-38.341, -0.54, 23.802], [-19.836, 0.055, 23.802], [-25.414, 0.649, 23.802], [-23.645, 3.026, 23.802], [-27.184, -1.728, 23.802], [-32.763, -1.134, 23.802], [-30.993, 1.243, 23.802], [-34.532, -3.51, 23.802], [-19.086, 5.105, 23.802], [-37.321, -3.213, 23.802], [-20.856, 2.728, 23.802], [-26.434, 3.322, 23.802], [-22.625, 0.352, 23.802], [-28.204, 0.946, 23.802], [-33.783, 1.54, 23.802], [-29.973, -1.431, 23.802], [-35.552, -0.837, 23.802]]}, "notes_on_the_results": {"warnings": ["The first layer's atoms have moved sideways against one another by 0.7 Å in rms, so that layer has turned or rearranged under the rest of the film, and the results are for that structure. In PET-MAD this placing takes 2.05 J/m² to part, against a median of 2.05 for all 16.", "Relaxed from where they part, the two sides would give 2.77 J/m². The work to part is less, since a side lies lower when it's relaxed as it was first made."]}, "run_times": ["search of a film's placings with PET-MAD (216 atoms): 155 s on 16 vCPUs (AMD EPYC).", "r²SCAN+rVV10 relaxation of a slab, 5 runs (72 to 216 atoms): 98 to 1,089 s each on 16 vCPUs (AMD EPYC)."]}